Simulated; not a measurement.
{"material": "amorphous SiO₂/largely crystalline HfO₂ with an oxide layer of 75% Ga and 25% Eu", "family": "dipole layers between amorphous silica and largely crystalline hafnia", "design": {"dopant": "Eu", "codopant": "Ga", "share": 75}, "added_cations_1e14_per_cm2": {"Eu": 1.81, "Ga": 5.44}, "method": "Learned potentials made this structure. NEP89 quenched the two films, and PET-MAD relaxed them, and then, with every mass set to 25 u, melted the middle of the stack at 5000 K, held it at 3200 K for 4.5 ps, cooled it to 1400 K in 9 ps and then to 100 K, and relaxed it. r²SCAN in VASP at 420 eV (PAW, Γ point, dipole correction) then relaxed it for up to 12 steps, towards 0.12 eV/Å. Atoms tagged 0 stayed where the potentials put them, and those tagged 2 moved as one body. A threshold shift is the vacuum step of a blank, which is the same stack with a layer of HfO₂, less this stack's. The learned potential is poor for open 4f shells, so it melted Y in place of Eu, and only the DFT relaxation tells the two apart. There Eu is trivalent, with its 4f electrons held in the core, so their levels are left out of the gap. Our DFT code has no PAW file of Eu, Gd or Yb with 4f in the core, so VASP calculated these cells. The undoped ones are our DFT code's.", "check_against_measurements": "This method missed its check: for six elements, differences between mean shifts were 0.32 V off, where 0.25 was allowed and predicting no change gives 0.44. That supports a large change's direction, and not its size. The other quantities are unchecked. No measured shift was compared for Eu. No measured shift was compared for Ga.", "limits": "There is no silicon channel, gate metal or fixed charge, and the layer was put at the interface by hand. The potentials have no explicit long-range electrostatics. PET-MAD's energies favour large dipoles more than r²SCAN's do, so it probably exaggerates differences between layers. The slab's free faces can set its gap. The melt's height is fixed by an assumed volume for each oxide, which the added thickness mostly repeats.", "note": "This is one small glass. Its step scatters from glass to glass by 0.6 to 1.2 V, depending on the layer, so only the mean of many is a prediction. A state's shares are of its weight inside VASP's PAW spheres, and another division would give other shares.", "zero_of_the_shifts": "The blank only adds HfO₂ to HfO₂, which should shift nothing, yet its vacuum step lies 0.26 ± 0.05 V from that of the stack with no layer, for an unknown cause. So the zero of these shifts is unsure by about that much, and those from the blank were mostly more negative than the measured ones. This layer's mean shift is negative from the blank and positive from the stack with no layer, so the calculation doesn't show which way it moves a threshold.", "threshold_shift_of_all_cells_V": {"mean": -0.096, "standard_error": 0.076, "cells": 128, "mean_from_the_stack_with_no_layer": 0.169}, "r2SCAN": {"vacuum_step_hafnia_less_silica_eV": -3.252, "slab_gap_eV": 3.189, "highest_filled_state_shares": {"Si": 0.01, "O": 0.94, "Hf": 0.0, "Ga": 0.0, "Eu": 0.04}, "lowest_empty_state_shares": {"Si": 0.0, "O": 0.14, "Hf": 0.85, "Ga": 0.01, "Eu": 0.0}, "threshold_shift_V": 0.851, "largest_force_left_eV_per_angstrom": 0.093, "dopants": {"Eu": {"effective_coordination_number": 4.79, "oxygen_bond_angstrom": 2.31, "share_of_its_oxygens_on_Si": 0.5, "share_of_its_oxygens_on_Hf": 0.5}, "Ga": {"effective_coordination_number": 4.2, "oxygen_bond_angstrom": 1.897, "share_of_its_oxygens_on_Si": 0.33, "share_of_its_oxygens_on_Hf": 0.62}}, "Si_O_Si_bridges": 41, "oxygens_on_one_Si": 14, "O_O_bonds": 0}, "structure_from_the_learned_potentials": {"cell_angstrom": [10.5, 10.5, 29.0], "elements": "Si O O O O O Si Si Si O O Si O O O O Si O Si O O Si Si O O O Si O O Si O O Si Si O Si O Si O O Si Si Si O O O O O Si O O O O O O O O O Si O O O Si O Si O Si O O O Si O Hf Hf Hf O O O O O O O O O O O O Hf Hf Hf O O Hf Hf Hf O Hf Hf O Hf Hf O O O O O Hf O O O Hf Hf O Hf O O O Hf O Hf O O O O O O O O Hf O O O O O O Hf Hf Hf O Hf O O O O Ga O Ga O Ga Ga Ga O Ga O O O O Eu O O O O Eu O", "tags": "11100010111010010101100000010100011110001100100101010010101101101001010122221122211221111112112221212121112211112111221221111222221221212221112211111111111111111111", "positions_angstrom": [[9.757, 4.182, 11.185], [9.182, 5.03, 9.911], [4.077, 10.256, 9.772], [1.648, 9.165, 5.717], [3.771, 7.743, 5.34], [7.476, 1.032, 5.98], [1.003, 10.296, 15.873], [8.667, 5.42, 8.394], [5.974, 8.348, 11.658], [0.83, 1.491, 12.354], [5.746, 4.035, 11.104], [5.131, 8.196, 6.126], [8.187, 5.795, 14.636], [7.151, 5.95, 8.274], [3.136, 3.356, 7.283], [9.127, 7.467, 12.562], [9.757, 3.975, 6.371], [6.964, 8.955, 12.791], [4.71, 3.02, 7.255], [3.76, 2.397, 11.228], [2.001, 4.568, 9.231], [0.182, 9.459, 6.333], [2.316, 7.725, 6.036], [6.136, 0.165, 8.003], [9.752, 8.157, 5.996], [8.655, 4.036, 7.56], [6.038, 0.501, 6.443], [2.018, 9.454, 11.414], [9.465, 2.635, 5.566], [1.922, 5.23, 10.724], [4.958, 1.707, 6.317], [1.26, 6.576, 5.617], [10.224, 6.617, 6.181], [3.434, 9.146, 10.801], [6.224, 9.762, 18.921], [5.17, 2.636, 10.427], [0.981, 8.814, 15.137], [5.891, 5.716, 7.285], [1.317, 1.88, 8.584], [0.708, 3.971, 7.088], [5.698, 10.44, 9.563], [4.988, 5.319, 11.835], [0.189, 0.71, 8.743], [9.818, 6.382, 7.753], [0.336, 6.371, 14.018], [0.458, 9.828, 7.909], [9.933, 0.17, 5.618], [6.082, 1.267, 10.458], [9.016, 1.282, 6.334], [0.913, 4.087, 11.397], [6.062, 6.858, 6.111], [10.318, 0.342, 10.238], [9.345, 1.273, 7.954], [4.539, 5.926, 8.176], [3.548, 7.719, 9.969], [2.402, 7.455, 7.646], [9.192, 4.786, 12.564], [9.585, 5.311, 5.443], [9.97, 1.226, 11.547], [1.193, 6.61, 10.987], [4.741, 8.423, 7.697], [4.488, 8.898, 12.036], [9.257, 6.157, 13.449], [5.104, 2.772, 8.799], [7.631, 10.364, 13.229], [5.697, 9.625, 5.62], [1.774, 3.389, 8.153], [9.287, 2.627, 11.094], [5.662, 4.224, 6.685], [5.856, 6.702, 11.562], [3.788, 7.325, 8.453], [6.381, 9.094, 10.234], [4.399, 4.502, 23.221], [7.899, 9.754, 23.239], [6.149, 1.837, 22.124], [7.899, 0.722, 21.846], [4.574, 1.72, 18.175], [7.854, 1.632, 17.98], [6.151, 8.46, 23.608], [4.4, 3.249, 21.636], [7.903, 8.504, 21.654], [7.905, 7.176, 18.103], [0.655, 1.157, 14.958], [6.147, 5.649, 23.653], [6.146, 0.403, 23.66], [6.211, 2.06, 20.059], [2.354, 0.072, 16.684], [4.054, 4.553, 15.168], [2.719, 6.286, 18.116], [6.06, 6.006, 18.252], [6.27, 4.528, 19.601], [4.399, 0.721, 21.839], [9.675, 5.959, 18.3], [0.784, 3.296, 19.529], [4.399, 9.756, 23.236], [0.899, 0.723, 21.84], [0.899, 4.503, 23.226], [7.463, 4.319, 15.67], [4.402, 8.501, 21.652], [4.382, 8.776, 19.547], [7.898, 4.501, 23.224], [3.673, 1.453, 14.155], [2.649, 0.406, 23.657], [8.143, 10.33, 14.778], [2.638, 7.304, 19.978], [8.972, 2.906, 15.427], [2.651, 7.092, 22.133], [9.646, 3.21, 23.599], [9.611, 1.991, 20.0], [10.058, 10.457, 16.756], [4.507, 3.182, 19.543], [0.965, 8.735, 19.533], [9.652, 8.462, 23.609], [7.915, 8.572, 19.539], [0.335, 2.399, 17.782], [0.915, 7.559, 17.861], [7.9, 5.977, 21.841], [9.648, 1.84, 22.128], [4.087, 4.924, 18.579], [9.651, 7.093, 22.134], [2.651, 5.65, 23.654], [3.046, 3.15, 16.391], [9.702, 7.348, 19.976], [9.487, 4.511, 19.667], [2.614, 2.497, 19.973], [2.65, 3.21, 23.592], [0.895, 3.25, 21.642], [9.65, 0.405, 23.661], [2.649, 1.839, 22.122], [7.899, 3.25, 21.639], [4.46, 7.488, 18.03], [9.649, 5.65, 23.654], [0.901, 5.974, 21.84], [2.618, 6.024, 16.06], [0.9, 8.5, 21.652], [7.854, 3.25, 19.448], [0.899, 9.757, 23.235], [6.15, 7.092, 22.132], [6.148, 3.208, 23.593], [2.537, 2.349, 12.777], [6.152, 7.406, 20.018], [5.681, 5.409, 16.364], [4.401, 5.975, 21.835], [2.649, 8.462, 23.606], [6.167, 0.801, 17.835], [3.441, 5.26, 11.306], [5.49, 1.482, 14.466], [9.637, 9.812, 19.276], [9.269, 1.101, 15.313], [3.61, 1.381, 16.519], [0.925, 6.955, 15.68], [7.916, 4.624, 17.65], [9.646, 0.962, 18.31], [8.983, 0.247, 12.382], [2.661, 9.777, 19.428], [5.803, 3.227, 15.115], [5.361, 0.599, 16.124], [0.674, 8.086, 12.393], [10.385, 5.522, 16.479], [6.58, 1.083, 13.136], [1.251, 5.036, 18.717], [2.321, 3.882, 14.046], [0.848, 3.501, 15.797], [4.82, 5.149, 13.449]]}, "structure_after_r2SCAN": {"cell_angstrom": [10.5, 10.5, 29.0], "elements": "Si O O O O O Si Si Si O O Si O O O O Si O Si O O Si Si O O O Si O O Si O O Si Si O Si O Si O O Si Si Si O O O O O Si O O O O O O O O O Si O O O Si O Si O Si O O O Si O Hf Hf Hf O O O O O O O O O O O O Hf Hf Hf O O Hf Hf Hf O Hf Hf O Hf Hf O O O O O Hf O O O Hf Hf O Hf O O O Hf O Hf O O O O O O O O Hf O O O O O O Hf Hf Hf O Hf O O O O Ga O Ga O Ga Ga Ga O Ga O O O O Eu O O O O Eu O", "tags": "11100010111010010101100000010100011110001100100101010010101101101001010122221122211221111112112221212121112211112111221221111222221221212221112211111111111111111111", "positions_angstrom": [[9.711, 4.11, 11.166], [9.163, 4.992, 9.914], [4.083, 10.252, 9.759], [1.648, 9.165, 5.717], [3.771, 7.743, 5.34], [7.476, 1.032, 5.98], [1.009, 10.172, 15.823], [8.667, 5.42, 8.394], [5.949, 8.312, 11.629], [0.784, 1.488, 12.364], [5.732, 4.012, 11.097], [5.131, 8.196, 6.126], [8.114, 5.7, 14.605], [7.151, 5.95, 8.274], [3.136, 3.356, 7.283], [8.984, 7.339, 12.473], [9.757, 3.975, 6.371], [6.934, 8.881, 12.787], [4.71, 3.02, 7.255], [3.781, 2.352, 11.231], [1.996, 4.545, 9.252], [0.182, 9.459, 6.333], [2.316, 7.725, 6.036], [6.136, 0.165, 8.003], [9.752, 8.157, 5.996], [8.655, 4.036, 7.56], [6.038, 0.501, 6.443], [2.023, 9.507, 11.406], [9.465, 2.635, 5.566], [1.886, 5.205, 10.732], [4.958, 1.707, 6.317], [1.26, 6.576, 5.617], [10.224, 6.617, 6.181], [3.426, 9.151, 10.784], [6.188, 9.606, 18.847], [5.184, 2.612, 10.409], [0.96, 8.701, 15.078], [5.891, 5.716, 7.285], [1.317, 1.88, 8.584], [0.708, 3.971, 7.088], [5.704, 10.423, 9.548], [4.957, 5.287, 11.814], [0.189, 0.71, 8.743], [9.818, 6.382, 7.753], [0.232, 6.3, 13.961], [0.458, 9.828, 7.909], [9.933, 0.17, 5.618], [6.094, 1.246, 10.457], [9.016, 1.282, 6.334], [0.864, 4.063, 11.394], [6.062, 6.858, 6.111], [10.33, 0.298, 10.232], [9.345, 1.273, 7.954], [4.539, 5.926, 8.176], [3.534, 7.719, 9.972], [2.402, 7.455, 7.646], [9.122, 4.659, 12.562], [9.585, 5.311, 5.443], [9.952, 1.167, 11.533], [1.17, 6.6, 10.977], [4.741, 8.423, 7.697], [4.483, 8.906, 12.018], [9.161, 6.06, 13.392], [5.104, 2.772, 8.799], [7.666, 10.247, 13.21], [5.697, 9.625, 5.62], [1.774, 3.389, 8.153], [9.24, 2.549, 11.076], [5.662, 4.224, 6.685], [5.801, 6.676, 11.544], [3.788, 7.325, 8.453], [6.381, 9.071, 10.223], [4.365, 4.386, 23.127], [7.865, 9.638, 23.145], [6.115, 1.722, 22.03], [7.865, 0.606, 21.753], [4.558, 1.605, 18.075], [7.832, 1.492, 17.929], [6.117, 8.344, 23.514], [4.366, 3.133, 21.542], [7.869, 8.388, 21.56], [7.854, 7.02, 18.053], [0.658, 1.036, 14.92], [6.113, 5.533, 23.56], [6.112, 0.287, 23.566], [6.177, 1.933, 19.985], [2.385, -0.074, 16.599], [4.056, 4.442, 15.105], [2.673, 6.145, 18.042], [6.009, 5.867, 18.187], [6.223, 4.372, 19.505], [4.365, 0.606, 21.745], [9.615, 5.808, 18.244], [0.756, 3.159, 19.439], [4.365, 9.64, 23.142], [0.865, 0.607, 21.746], [0.865, 4.387, 23.132], [7.432, 4.199, 15.605], [4.368, 8.385, 21.559], [4.338, 8.629, 19.458], [7.864, 4.386, 23.131], [3.677, 1.345, 14.137], [2.615, 0.29, 23.563], [8.192, 10.161, 14.754], [2.597, 7.168, 19.905], [8.913, 2.79, 15.365], [2.617, 6.976, 22.039], [9.612, 3.094, 23.506], [9.589, 1.852, 19.934], [10.085, 10.314, 16.726], [4.466, 3.043, 19.446], [0.927, 8.591, 19.452], [9.618, 8.346, 23.516], [7.872, 8.428, 19.454], [0.301, 2.271, 17.717], [0.896, 7.431, 17.795], [7.866, 5.861, 21.747], [9.614, 1.724, 22.034], [4.032, 4.791, 18.527], [9.617, 6.977, 22.04], [2.617, 5.534, 23.56], [3.044, 3.046, 16.329], [9.662, 7.198, 19.899], [9.455, 4.352, 19.593], [2.584, 2.362, 19.904], [2.616, 3.094, 23.498], [0.861, 3.134, 21.548], [9.616, 0.289, 23.567], [2.615, 1.723, 22.029], [7.865, 3.134, 21.545], [4.414, 7.334, 17.967], [9.615, 5.534, 23.56], [0.867, 5.859, 21.746], [2.549, 5.866, 16.006], [0.866, 8.384, 21.558], [7.817, 3.12, 19.358], [0.865, 9.641, 23.141], [6.116, 6.976, 22.039], [6.114, 3.092, 23.499], [2.547, 2.226, 12.729], [6.108, 7.27, 19.948], [5.654, 5.276, 16.321], [4.367, 5.859, 21.742], [2.615, 8.346, 23.512], [6.142, 0.66, 17.754], [3.401, 5.236, 11.325], [5.516, 1.372, 14.393], [9.582, 9.652, 19.227], [9.277, 0.991, 15.259], [3.61, 1.267, 16.373], [0.866, 6.858, 15.615], [7.884, 4.476, 17.594], [9.62, 0.816, 18.262], [9.033, 0.104, 12.363], [2.62, 9.619, 19.341], [5.779, 3.122, 15.052], [5.384, 0.465, 16.038], [0.531, 8.135, 12.306], [10.314, 5.44, 16.427], [6.691, 1.029, 13.122], [1.208, 4.896, 18.636], [2.376, 3.771, 13.959], [0.845, 3.444, 15.7], [4.829, 5.094, 13.433]]}, "run_times": ["melt and quench of 2 cells with the learned potential PET-MAD, 64 runs (164 atoms): 3,142 to 5,667 s each on 4 vCPUs (AMD EPYC).", "r²SCAN relaxation in VASP, 128 runs (164 atoms): 1,102 to 7,473 s each on 16 vCPUs (AMD EPYC, Intel Xeon).", "HSE06 single point in VASP, 4 runs (164 atoms): 1,458 to 1,995 s each on 16 vCPUs (AMD EPYC, Intel Xeon)."]}